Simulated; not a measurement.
{"molecule": "ZrHCl3", "what": "How trichlorohydridozirconium ionises, takes up an electron and breaks into ions, in the gas", "formula": "HCl3Zr", "about": "Each species is calculated as one molecule in vacuum, in its lowest form found. Molecules are chosen to fill series, and some have never been made.", "series": ["The ions of MHCl3, in the gas", "The ions of ZrCl3X, in the gas", "The ions of ZrHX3, in the gas", "The ions of ZrH₄₋ₙClₙ, in the gas", "The ions of ZrHClₙ, in the gas", "Ions by the loss of H from MHCl3, in the gas", "Ions by the loss of X from ZrCl3X, in the gas", "Ions by the loss of H from ZrHX3, in the gas", "Ions by the loss of H from ZrH₄₋ₙClₙ, in the gas", "Ions by the loss of H from ZrHClₙ, in the gas", "Ions by the loss of Cl from MHCl3, in the gas", "Ions by the loss of Cl from ZrCl3X, in the gas", "Ions by the loss of X from ZrHX3, in the gas", "Ions by the loss of Cl from ZrH₄₋ₙClₙ, in the gas", "Ions by the loss of Cl from ZrHClₙ, in the gas"], "method": {"program": "PySCF 2.15.1, with density fitting. Our own code converges most of its orbitals, by direct minimisation, moves the atoms, and does some of its sums in a faster order.", "structures": "Relaxed in ωB97X-D3(BJ) and def2-TZVP (def2-SVP on C and H past 12 atoms), with core potentials beyond Kr, and with diffuse s and p functions for an anion. Differences of its forces gave the harmonic vibrations. Hirshfeld's charges and spins rest on spherical, spin-restricted Hartree–Fock atoms in their ground configurations, with fractional fillings.", "search": "A neutral's shapes, conformers and spins were searched with the learned potential OrbMol-v2, and then with DFT. Each ion was relaxed in its likely spins, first in def2-SVP, from the neutral's structure, from forms that the potential proposed and, with up to 8 atoms, from stretched and bent ones. It's the lowest form that any start reached, even if its bonds changed. Other isomers weren't searched for, and may lie lower.", "energies": "Differences of single points on those structures, with all electrons and scalar relativity (X2C), in x2c-TZVPPall with diffuse s, p and d functions (on H, x2c-TZVPall with a diffuse s). Each electronic state is the lowest found in ωB97X-D3(BJ), and the other methods start from it. Open shells are unrestricted, and so is a singlet where that was found to lower it. The main method is ωB97M-V, whose VV10 term is added after convergence, and B2GP-PLYP is a double hybrid. Each species has the spin that is lowest in ωB97M-V, unless all three other functionals put another lower. PBE0, and r²SCAN more so, tend to spread a hole or an extra electron too widely, which makes such ions too stable. An anion counts only if it holds its electron, in ωB97M-V and at its own structure, since the energy of one that doesn't depends on the basis.", "CCSD(T)": "On BHandHLYP's determinant of the same state, in x2c-QZVPPall with diffuse s to f functions (on H, x2c-TZVPPall with diffuse s and p). The empty orbitals are cut to the natural ones with fillings over about 10⁻⁴, and MP2 adds the rest. The valence is correlated, with the outer core of groups 1 to 12 and the filled d shell of groups 13 and 14. It isn't extrapolated to a complete basis.", "shared_terms": "Every method's value includes the same spin–orbit shift, from two-component X2C with Boettger's screening, in a split-valence basis, with 30% exact and 70% non-collinear Slater exchange, whose spin part is scaled where a transition metal's spin would otherwise change. In tests that scaling itself lowered a state by up to 0.14 eV (2% of an ionisation energy), and which states had it isn't recorded. The shift can also miss much of a degenerate level's lowering, which matters most in small radicals of heavy metals. Adiabatic values and thresholds are for 0 K, with the same unscaled zero-point energies. Vertical ones have none. An affinity is positive where the anion lies below the neutral.", "neutrals_whose_search_was_refined_in_PBE0-D3(BJ)_in_dft": ["ZrHCl3", "ZrCl3", "ZrHCl2"]}, "checks_against_measurements": ["On 24 measured vertical ionisation energies of transition metals' compounds (d⁰ and d¹⁰ halides and oxides, metallocenes and two carbonyls), ωB97M-V is off by a mean of 0.22 eV (2.3%), which passes the limit of 5% that was set beforehand, as do its trends. It had no case like this one, so this counts as unchecked.", "On 23 measured adiabatic ionisation energies of transition metals' compounds (small oxides, carbonyls, Cp compounds and three monofluorides), ωB97M-V is off by a mean of 0.22 eV (2.9%), which passes the limit of 5% that was set beforehand, as do its trends. It had no case like this one, so this counts as unchecked.", "On 36 measured adiabatic electron affinities of transition metals' compounds (mostly oxides and carbonyls, with only two halides), ωB97M-V is off by a mean of 0.20 eV (9.8%), which passes the limit of 12% that was set beforehand, as do its trends. It had no case like this one, so this counts as unchecked.", "On 14 measured vertical detachment energies (two thirds of them of metal halides' closed-shell anions), ωB97M-V is off by a mean of 0.13 eV (2.7%), but that is too few to judge. It gave no value for 1 more. Its mean signed error is -2.0%, and its largest is 0.22 eV. Its differences between related molecules are 17% off, and 5 of the 5 that are clearly not zero have the right sign. The other methods' mean errors are PBE0-D3(BJ) 11.1% on 14, r²SCAN-D4 15.0% on 14, B2GP-PLYP-D3(BJ) 5.4% on 14, CCSD(T) 1.2% on 14.", "On 16 measured thresholds of dissociative ionisation (of halomethanes, three hydrides and three carbonyls), ωB97M-V is off by a mean of 0.25 eV (2.1%), which passes the limit of 3% that was set beforehand, as do its trends. It had no case like this one, so this counts as unchecked.", "Vertical affinities and the other thresholds have no check of their own."], "check_of_the_search": "120 of these molecules, of up to 25 atoms, were drawn at random and calculated again from other starts, with twice the search. Of 63 main-group ones, 59 kept their ionisation energies and adiabatic affinity within 0.05 eV (about 0.5% of an ionisation energy), and in 1 a value changed by over 0.2 eV or only one search found the ion. Of 57 with a transition metal, 54 kept their ionisation energies and adiabatic affinity within 0.05 eV (about 0.5% of an ionisation energy), and in none a value changed by over 0.2 eV or only one search found the ion.", "check_in_a_second_code": "Psi4 1.11 repeated ωB97M-V's single points for 56 small molecules drawn at random, from its own first guess and with no search for the electronic state. Of 99 adiabatic ionisation energies and affinities, 88 agree within 0.02 eV (about 0.2% of an ionisation energy, or 1% of an affinity), and 9 differ by over 0.1 eV. In 8 of those Psi4's total energies are the higher, as they would be if it stopped in a higher state. The median difference is 0.3 meV. ", "doubts": ["Some of these results are doubtful; see the notes after them."], "ionisation": {"vertical_ionisation_energy": {"eV": {"ωB97M-V": 11.57, "PBE0-D3(BJ)": 11.22, "r²SCAN-D4": 11.05, "B2GP-PLYP-D3(BJ)": 11.28, "CCSD(T)": 11.4}, "agreement": "They agree on its sign, and span 0.52 eV (4% of ωB97M-V's).", "of_which_eV": {"spin–orbit": 0.0}}, "adiabatic_ionisation_energy": {"the_ion_is": "rearranged", "eV": {"ωB97M-V": 9.84, "PBE0-D3(BJ)": 9.78, "r²SCAN-D4": 9.86, "B2GP-PLYP-D3(BJ)": 9.92, "CCSD(T)": 9.97}, "agreement": "They agree on its sign, and span 0.19 eV (2% of ωB97M-V's).", "of_which_eV": {"zero-point": 0.03, "spin–orbit": 0.0}}, "the_ion's_relaxation_from_the_neutral's_structure_in_ωB97M-V_eV": -1.75, "the_orbital_that_is_emptied_in_ωB97M-V": {"percent_on": {"H 1s": 59, "Zr 4d": 24, "Zr 5s": 8}, "rms_radius_Å": 1.3, "without_that_electron_it_is_a": "doublet"}, "notes": ["ZrHCl3⁺ has 1 stretched or broken Zr–H bond (3.16 Å) and 1 new Cl–H contact at a bonding distance (1.29 Å).", "A spectrum is unlikely to show the adiabatic value, since that form is so unlike the neutral, and a barrier may lie between them.", "In the search's def2-SVP, the lowest form with the neutral's bonds is a doublet 0.8 eV higher, which may not be a minimum."]}, "attachment": {"vertical_electron_affinity": {"eV": {"ωB97M-V": 1.05, "PBE0-D3(BJ)": 1.02, "r²SCAN-D4": 0.92, "B2GP-PLYP-D3(BJ)": 0.9, "CCSD(T)": 0.94}, "agreement": "They agree on its sign, and span 0.15 eV (14% of ωB97M-V's).", "of_which_eV": {"spin–orbit": 0.01}}, "adiabatic_electron_affinity": {"eV": {"ωB97M-V": 1.54, "PBE0-D3(BJ)": 1.46, "r²SCAN-D4": 1.42, "B2GP-PLYP-D3(BJ)": 1.4, "CCSD(T)": 1.44}, "agreement": "They agree on its sign, and span 0.14 eV (9% of ωB97M-V's).", "of_which_eV": {"zero-point": 0.04, "spin–orbit": 0.0}}, "anion's_vertical_detachment_energy": {"eV": {"ωB97M-V": 2.02, "PBE0-D3(BJ)": 1.96, "r²SCAN-D4": 1.87, "B2GP-PLYP-D3(BJ)": 1.88, "CCSD(T)": 1.91}, "agreement": "They agree on its sign, and span 0.15 eV (7% of ωB97M-V's).", "of_which_eV": {"spin–orbit": 0.0}}, "the_ion's_relaxation_from_the_neutral's_structure_in_ωB97M-V_eV": -0.46, "the_extra_electron's_orbital_in_the_relaxed_anion_in_ωB97M-V": {"percent_on": {"Zr 4d": 78, "Cl 3p": 10, "Zr 5s": 5, "beyond the free atoms' filled and partly filled shells": 7}, "rms_radius_Å": 1.6, "without_that_electron_it_is_a": "singlet"}}, "breaking": {"a_threshold_is": "The least energy that an electron has to bring, for two parts at rest in their lowest forms. An ion can appear later than that, since no barrier or rate of breaking is calculated, and attachment happens only at the molecule's resonances, which aren't calculated either. A negative threshold means that the step gives out energy. To break a bond into neutrals or an ion pair, an electron usually has to excite the molecule first, which can take several eV more than the energy given. Only the breaks that are listed were calculated, and another, such as one within a ligand or the loss of H2 or HX, may need less.", "breaks": [{"parts": [{"species": "ZrCl3", "name": "zirconium trichloride", "spins": {"ZrCl3": "doublet", "ZrCl3⁺": "singlet", "ZrCl3⁻": "singlet"}, "in_ωB97M-V_eV": {"adiabatic ionisation energy": 7.89, "adiabatic electron affinity": 1.42}}, {"species": "H", "name": "hydrogen atom", "spins": {"H": "doublet", "H⁺": "singlet", "H⁻": "singlet"}, "in_ωB97M-V_eV": {"adiabatic ionisation energy": 13.45, "adiabatic electron affinity": 0.76}}], "thresholds": [{"bond dissociation energy at 0 K": "ZrHCl3 → ZrCl3 + H", "eV": {"ωB97M-V": 2.91, "PBE0-D3(BJ)": 2.8, "r²SCAN-D4": 2.85, "B2GP-PLYP-D3(BJ)": 2.86, "CCSD(T)": 2.93}, "agreement": "They agree on its sign, and span 0.13 eV (4% of ωB97M-V's).", "of_which_eV": {"zero-point": -0.18, "spin–orbit": 0.0}}, {"dissociative ionisation": "e⁻ + ZrHCl3 → ZrCl3⁺ + H + 2 e⁻", "eV": {"ωB97M-V": 10.8, "PBE0-D3(BJ)": 10.61, "r²SCAN-D4": 10.62, "B2GP-PLYP-D3(BJ)": 10.68, "CCSD(T)": 10.81}, "agreement": "They agree on its sign, and span 0.20 eV (2% of ωB97M-V's).", "of_which_eV": {"zero-point": -0.16, "spin–orbit": 0.0}, "dissociation_energy_of_ZrHCl3⁺_into_these_in_ωB97M-V_eV": 0.95}, {"dissociative ionisation": "e⁻ + ZrHCl3 → ZrCl3 + H⁺ + 2 e⁻", "eV": {"ωB97M-V": 16.36, "PBE0-D3(BJ)": 16.43, "r²SCAN-D4": 16.45, "B2GP-PLYP-D3(BJ)": 16.43, "CCSD(T)": 16.53}, "agreement": "They agree on its sign, and span 0.17 eV (1% of ωB97M-V's).", "of_which_eV": {"zero-point": -0.18, "spin–orbit": 0.0}, "dissociation_energy_of_ZrHCl3⁺_into_these_in_ωB97M-V_eV": 6.52}, {"dissociative attachment": "e⁻ + ZrHCl3 → ZrCl3⁻ + H", "eV": {"ωB97M-V": 1.49, "PBE0-D3(BJ)": 1.51, "r²SCAN-D4": 1.57, "B2GP-PLYP-D3(BJ)": 1.56, "CCSD(T)": 1.48}, "agreement": "They agree on its sign, and span 0.09 eV (6% of ωB97M-V's).", "of_which_eV": {"zero-point": -0.2, "spin–orbit": 0.0}, "dissociation_energy_of_ZrHCl3⁻_into_these_in_ωB97M-V_eV": 3.03}, {"dissociative attachment": "e⁻ + ZrHCl3 → ZrCl3 + H⁻", "eV": {"ωB97M-V": 2.15, "PBE0-D3(BJ)": 2.21, "r²SCAN-D4": 2.17, "B2GP-PLYP-D3(BJ)": 2.35, "CCSD(T)": 2.21}, "agreement": "They agree on its sign, and span 0.20 eV (9% of ωB97M-V's).", "of_which_eV": {"zero-point": -0.18, "spin–orbit": 0.0}, "dissociation_energy_of_ZrHCl3⁻_into_these_in_ωB97M-V_eV": 3.68}, {"ion pair": "e⁻ + ZrHCl3 → ZrCl3⁺ + H⁻ + e⁻", "eV": {"ωB97M-V": 10.04, "PBE0-D3(BJ)": 10.03, "r²SCAN-D4": 9.94, "B2GP-PLYP-D3(BJ)": 10.18, "CCSD(T)": 10.09}, "agreement": "They agree on its sign, and span 0.24 eV (2% of ωB97M-V's).", "of_which_eV": {"zero-point": -0.16, "spin–orbit": 0.0}}]}, {"parts": [{"species": "ZrHCl2", "name": "dichlorohydridozirconium", "spins": {"ZrHCl2": "doublet", "ZrHCl2⁺": "singlet", "ZrHCl2⁻": "triplet"}, "in_ωB97M-V_eV": {"adiabatic ionisation energy": 7.66, "adiabatic electron affinity": 1.3}}, {"species": "Cl", "name": "chlorine atom", "spins": {"Cl": "doublet", "Cl⁺": "triplet", "Cl⁻": "singlet"}, "in_ωB97M-V_eV": {"adiabatic ionisation energy": 12.99, "adiabatic electron affinity": 3.59}}], "thresholds": [{"bond dissociation energy at 0 K": "ZrHCl3 → ZrHCl2 + Cl", "eV": {"ωB97M-V": 5.06, "PBE0-D3(BJ)": 5.06, "r²SCAN-D4": 5.14, "B2GP-PLYP-D3(BJ)": 5.13, "CCSD(T)": 5.1}, "agreement": "They agree on its sign, and span 0.08 eV (2% of ωB97M-V's).", "of_which_eV": {"zero-point": -0.07, "spin–orbit": -0.04}}, {"dissociative ionisation": "e⁻ + ZrHCl3 → ZrHCl2⁺ + Cl + 2 e⁻", "eV": {"ωB97M-V": 12.73, "PBE0-D3(BJ)": 12.66, "r²SCAN-D4": 12.72, "B2GP-PLYP-D3(BJ)": 12.75, "CCSD(T)": 12.75}, "agreement": "They agree on its sign, and span 0.09 eV (1% of ωB97M-V's).", "of_which_eV": {"zero-point": -0.03, "spin–orbit": -0.04}, "dissociation_energy_of_ZrHCl3⁺_into_these_in_ωB97M-V_eV": 2.88}, {"dissociative ionisation": "e⁻ + ZrHCl3 → ZrHCl2 + Cl⁺ + 2 e⁻", "eV": {"ωB97M-V": 18.05, "PBE0-D3(BJ)": 18.03, "r²SCAN-D4": 18.16, "B2GP-PLYP-D3(BJ)": 18.01, "CCSD(T)": 18.0}, "agreement": "They agree on its sign, and span 0.16 eV (1% of ωB97M-V's).", "of_which_eV": {"zero-point": -0.07, "spin–orbit": -0.01}, "dissociation_energy_of_ZrHCl3⁺_into_these_in_ωB97M-V_eV": 8.21}, {"dissociative attachment": "e⁻ + ZrHCl3 → ZrHCl2⁻ + Cl", "eV": {"ωB97M-V": 3.76, "PBE0-D3(BJ)": 3.73, "r²SCAN-D4": 3.8, "B2GP-PLYP-D3(BJ)": 3.9, "CCSD(T)": 3.82}, "agreement": "They agree on its sign, and span 0.17 eV (5% of ωB97M-V's).", "of_which_eV": {"zero-point": -0.12, "spin–orbit": -0.04}, "dissociation_energy_of_ZrHCl3⁻_into_these_in_ωB97M-V_eV": 5.3}, {"dissociative attachment": "e⁻ + ZrHCl3 → ZrHCl2 + Cl⁻", "eV": {"ωB97M-V": 1.48, "PBE0-D3(BJ)": 1.54, "r²SCAN-D4": 1.57, "B2GP-PLYP-D3(BJ)": 1.62, "CCSD(T)": 1.57}, "agreement": "They agree on its sign, and span 0.14 eV (9% of ωB97M-V's).", "of_which_eV": {"zero-point": -0.07, "spin–orbit": 0.0}, "dissociation_energy_of_ZrHCl3⁻_into_these_in_ωB97M-V_eV": 3.01}, {"ion pair": "e⁻ + ZrHCl3 → ZrHCl2⁺ + Cl⁻ + e⁻", "eV": {"ωB97M-V": 9.14, "PBE0-D3(BJ)": 9.14, "r²SCAN-D4": 9.15, "B2GP-PLYP-D3(BJ)": 9.25, "CCSD(T)": 9.23}, "agreement": "They agree on its sign, and span 0.11 eV (1% of ωB97M-V's).", "of_which_eV": {"zero-point": -0.03, "spin–orbit": 0.0}}]}], "notes": ["In ωB97M-V the lowest dissociative ionisation here is e⁻ + ZrHCl3 → ZrCl3⁺ + H + 2 e⁻, at 10.80 eV. It's the lowest in the other methods too.", "In ωB97M-V the lowest dissociative attachment here is e⁻ + ZrHCl3 → ZrHCl2 + Cl⁻, at 1.48 eV. Another is lower in PBE0-D3(BJ), B2GP-PLYP-D3(BJ) and CCSD(T)."]}, "structures": [{"species": "ZrHCl3", "spin": "singlet", "in_ωB97X-D3(BJ)": {"parts": [{"part": "Zr", "count": 1, "Hirshfeld_charge_e": 0.64}, {"part": "H", "count": 1, "distances_Å": {"Zr–H": 1.822}, "Hirshfeld_charge_e": -0.15}, {"part": "Cl", "count": 3, "distances_Å": {"Zr–Cl": 2.314}, "Hirshfeld_charge_e": -0.16}], "angles_degrees": {"Cl–Zr–Cl": [113], "Cl–Zr–H": [105, 106]}, "zero_point_energy_eV": 0.27, "harmonic_wavenumbers_cm⁻¹": "95 98 99 399 412 412 524 525 1788", "atoms_Å": "Zr 0.000 0.000 0.000; H 0.435 -1.766 0.101; Cl 0.136 0.544 -2.245; Cl 1.570 1.097 1.299; Cl -2.150 0.157 0.840"}}, {"species": "ZrHCl3⁺", "spin": "doublet", "⟨S²⟩_in_ωB97M-V": 0.75, "starts_relaxed": {"by the learned potential": 22, "by DFT": 11}, "in_ωB97X-D3(BJ)": {"parts": [{"part": "Zr", "count": 1, "Hirshfeld_charge_e": 0.79, "Hirshfeld_spin": 0.93}, {"part": "H", "count": 1, "distances_Å": {"Zr–H": 3.158}, "Hirshfeld_charge_e": 0.21, "Hirshfeld_spin": 0.01}, {"part": "Cl", "count": 2, "distances_Å": {"Zr–Cl": 2.273}, "Hirshfeld_charge_e": -0.08, "Hirshfeld_spin": 0.01}, {"part": "Cl", "count": 1, "distances_Å": {"Zr–Cl": 2.641}, "Hirshfeld_charge_e": 0.17, "Hirshfeld_spin": 0.03}], "angles_degrees": {"Cl–Zr–Cl": [111, 118], "Cl–Zr–H": [24, 99, 101]}, "zero_point_energy_eV": 0.299, "harmonic_wavenumbers_cm⁻¹": "42 45 86 113 227 442 470 502 2897", "atoms_Å": "Zr 0.000 0.000 0.000; H -2.626 0.069 1.753; Cl 1.174 1.738 0.877; Cl 0.699 -2.109 0.483; Cl -2.585 0.256 0.476"}}, {"species": "ZrHCl3⁻", "spin": "doublet", "⟨S²⟩_in_ωB97M-V": 0.75, "starts_relaxed": {"by the learned potential": 22, "by DFT": 9}, "in_ωB97X-D3(BJ)": {"parts": [{"part": "Zr", "count": 1, "Hirshfeld_charge_e": 0.28, "Hirshfeld_spin": 0.86}, {"part": "H", "count": 1, "distances_Å": {"Zr–H": 1.882}, "Hirshfeld_charge_e": -0.23, "Hirshfeld_spin": 0.02}, {"part": "Cl", "count": 1, "distances_Å": {"Zr–Cl": 2.439}, "Hirshfeld_charge_e": -0.36, "Hirshfeld_spin": 0.05}, {"part": "Cl", "count": 2, "distances_Å": {"Zr–Cl": 2.427}, "Hirshfeld_charge_e": -0.34, "Hirshfeld_spin": 0.03}], "angles_degrees": {"Cl–Zr–Cl": [105, 131], "Cl–Zr–H": [97, 98, 123]}, "zero_point_energy_eV": 0.226, "harmonic_wavenumbers_cm⁻¹": "70 84 93 306 326 345 372 482 1572", "atoms_Å": "Zr 0.000 0.000 0.000; H 0.409 -1.790 0.412; Cl 0.074 0.880 -2.274; Cl 1.887 1.026 1.131; Cl -2.359 -0.079 0.568"}}], "notes_on_the_results": {"doubts": ["The methods disagree on the spin of ZrCl3⁻: the triplet is lower in PBE0-D3(BJ), by up to 0.02 eV. The relaxed ZrCl3⁻ is taken as the singlet in every method.", "In the reference determinant of B2GP-PLYP-D3(BJ), ZrCl3⁻ is a mixture of spins (⟨S²⟩ is 0.62, against 0.00 for a pure singlet), which makes B2GP-PLYP-D3(BJ) less sure.", "The singlet of ZrHCl2⁻ lies too close to its triplet to be sure of its spin."]}, "run_times": ["ωB97X-D3(BJ) relaxations of a neutral species, with its vibrations, and its single points in four functionals and with spin–orbit coupling, and its ions at that structure, its Hartree–Fock orbitals and its dipole in small fields, in PySCF, 5 runs (1 to 5 atoms): 6 to 479 s each on 4 vCPUs (AMD EPYC, Intel Xeon).", "CCSD(T) in a quadruple-zeta basis, in PySCF, 12 runs (4 to 5 atoms): 79 to 1,084 s each on 16 vCPUs (AMD EPYC, Intel Xeon).", "search over the ions' shapes, conformers and spins, with the learned potential OrbMol-v2, 3 runs (4 to 5 atoms): 20 to 22 s each on 4 vCPUs (AMD EPYC, Intel Xeon).", "ωB97X-D3(BJ) relaxations of a cation, with its vibrations, and its single points in four functionals and with spin–orbit coupling, in PySCF, 5 runs (1 to 5 atoms): 4 to 799 s each on 4 vCPUs (AMD EPYC, Intel Xeon).", "ωB97X-D3(BJ) relaxations of an anion, with its vibrations, and its single points in four functionals and with spin–orbit coupling, in PySCF, 5 runs (1 to 5 atoms): 4 to 1,141 s each on 4 vCPUs (AMD EPYC, Intel Xeon).", "CCSD(T) in a quadruple-zeta basis, in PySCF, 6 runs (1 atoms): 4 to 10 s each on 4 vCPUs (AMD EPYC).", "CCSD(T) in a quadruple-zeta basis, in PySCF, 6 runs (4 atoms): 57 to 476 s each on 8 vCPUs (AMD EPYC)."]}